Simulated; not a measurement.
{"formula": "Ca3Rh3Ge8", "space_group": "C2/m", "property": "optical response and colour of a metal", "method": {"name": "r²SCAN", "program": "dft", "known_error": "In our tests on 21 metals, its reflectance near 633 nm missed the measured one by 4 percentage points in the median, but by 19 to 28 in copper, TiN and AuAl₂, and in an earlier test by 38 in VN."}, "notes": ["The spectrum is that of independent particles, without local fields or spin–orbit coupling. The free electrons' damping isn't calculated, but taken as 0.1 eV. The transitions between bands are smeared by 0.1 eV, and their lifetimes, which would smooth peaks and dips, are left out.", "A reflectance is a flat surface's at normal incidence, and the colour is that of its mirror reflection in daylight. They and ε are means over polarisations. The film is free-standing and has that mean ε, and the sunlight is AM1.5G. The sphere is far smaller than the wavelength, and a value for a range is a mean over photon energy.", "The lowest plasmon is taken as the first energy at which ε₁ rises through zero with an ε₂ under 2, or under 5 if that zero is sharp. The strongest peak of energy loss can lie far higher. Over 8 eV ε₁ often grazes zero, so the plasmon can be many eV wide, and another zero could have counted. Its energy hasn't been tested against measurement."], "values": {"unscreened_plasma_energy_of_free_electrons_eV": 2.98, "least_unscreened_plasma_energy_over_polarisations_eV": 2.23, "polarisation_of_plasmon_and_onset": "in the direction in which the crystal conducts best", "lowest_plasmon_eV": 15.82, "interband_onset_eV": null, "reflectance_percent": {"450 nm": 50, "550 nm": 55, "633 nm": 57, "650 nm": 57}, "permittivity_at_633_nm": {"ε1": -0.92, "ε2": 22}, "interband_ε2": {"0.5 eV": 68, "0.75 eV": 52, "1 eV": 41, "1.25 eV": 31, "1.5 eV": 28, "2 eV": 22, "3 eV": 14, "5 eV": 9.0}, "plasmonic_quality_−ε1/ε2_at_633_nm": 0.04, "colour_CIELAB": {"L*": 79, "a*": 0, "b*": 4, "C*": 4}, "sunlight_absorbed_by_an_opaque_piece_percent": 42, "daylight_through_a_10_nm_film_percent": 23, "width_of_hyperbolic_range_eV": 0.0, "absorption_of_a_small_sphere_in_water_um2_per_um3": {"400 to 700 nm": 15, "700 to 1350 nm": 4.6}, "mean_interband_ε2_from_800_to_2500_nm": 42}, "structure": {"cell": {"a": 15.793, "b": 4.358, "c": 8.571, "beta": 117.99}, "sites": [["Ca", "2a", 0, 0, 0], ["Ca", "4i", 0.287, 0, 0.3256], ["Rh", "2c", 0, 0, 0.5], ["Rh", "4i", 0.3213, 0, 0.9915], ["Ge", "4i", 0.1245, 0, 0.4037], ["Ge", "4i", 0.1456, 0, 0.8519], ["Ge", "4i", 0.3614, 0, 0.7446], ["Ge", "4i", 0.481, 0, 0.3006]], "relaxed_in": "r²SCAN", "starting_structure": "a calculated one from the Alexandria database"}, "ground_state": {"method": "r²SCAN", "program": "dft", "energy_above_hull_meV_per_atom": 144, "magnetic_order": "none"}, "notes_on_the_results": {"notes": ["The free electrons' plasma energy is 2.98 eV (3.8 along b, 2.6 at 40° from a and 2.2 at 12° from c). The plasmon is given for light polarised in the direction in which the crystal conducts best. With the transitions between bands, the lowest plasmon lies at 15.82 eV, where that polarisation's ε₁ rises through zero and ε₂, with the free electrons' part, is 0.54.", "For light polarised in the direction in which the crystal conducts best, the ε₂ of the transitions between bands is already over 1 at 0.3 eV, the lowest energy that is looked at, so no onset is given. A clear window, in which it stays under 1 just above the plasmon, is looked for only where the plasmon lies under 5 eV.", "At 633 nm, by axis, ε is −8.1 + 22i along b, 1.3 + 24i at 14° from a and 4.1 + 21i at 14° from c. Depending on the polarisation, the reflectance runs from 51 to 63%, a contrast of 12 points.", "The absorption of a small sphere of it in water has no strong, clear peak between 0.5 and 5 eV, but rises to 57 μm² per μm³ by 5 eV. The sphere's plasmon needs ε₁ near −3.5 and a small ε₂.", "From 0.31 eV to 3.97 eV, ε₁ is negative for one polarisation and positive for another. But to count as hyperbolic it has to be larger in size than ε₂ in both, and no such range is 0.05 eV wide. Within that stretch it comes nearest at 0.64 eV, where ε is −34 + 81i along b and 25 + 58i at 8° from a."]}, "run_times": {"this_property": ["r²SCAN single point with independent-particle optics (14 atoms, 240 k-points, 204 bands, k·p interpolation between the k-points): 1.8 min on 16 vCPUs (Intel Xeon)."]}}